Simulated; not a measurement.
{"formula": "Co(C2H8N2)(C2O4)", "space_group": "P-1", "property": "orbital make-up of the electronic states", "method": {"name": "r²SCAN+rVV10, with Löwdin's projections of the states", "program": "our DFT code", "known_error": "In our tests on 61 crystals, our DFT code and VASP agreed within 0.05 eV on a centre and 1 point on a share nine times in ten, but another choice of orbitals often changes a share by 10 to 60% of itself, and typically moves a centre by 0.1 eV, or by 0.3 for an early metal's d and 0.7 for a metal's p."}, "notes": ["Our DFT code projects the states on free atoms' orbitals, made orthogonal by Löwdin's method, and our own script averages over energy, so counts and shares are approximate.", "A shell's centre is the mean energy of the middle 80% of its filled states, over all its element's atoms, and its marks are the means around their 10% and 90% points. Its count includes its share of the bonds, so a formally empty shell has one too.", "Energies are from the valence-band top, and states are counted down to −12 eV. A shell may have gaps between its marks, so its centre is a mean and needn't be a level. Weight in a distant band can pull a mark far out, and the centre too.", "The shares of the highest filled and the lowest empty state are means over any states that are degenerate with them. Those within 0.3 eV can differ, since a flatter band nearby can outweigh that state.", "The rest of the states lies in shells that aren't named, such as most elements' outer s, or in no orbital, as between the atoms. Most metals' empty p shells aren't projected on, so their neighbours' counts and shares take in part of that weight.", "The remaining notes are on the crystal's structure and ground state.", "Without a U, the gap in r²SCAN+rVV10 of a compound with moments on an open d shell can be several times too narrow.", "r²SCAN+rVV10 can choose the wrong magnetic order, or give one to a crystal that really has none."], "caution": "Some of these results are doubtful; see the notes after them.", "values": {"filled_shells": {"N 2p": {"electrons_per_atom": 4.1, "centre_eV": -6.11, "lower_mark_eV": -9.4, "upper_mark_eV": -2.3}, "H 1s": {"electrons_per_atom": 0.6, "centre_eV": -6.57, "lower_mark_eV": -10.7, "upper_mark_eV": -3.7}, "Co 3d": {"electrons_per_atom": 7.2, "centre_eV": -1.76, "lower_mark_eV": -4.6, "upper_mark_eV": 0.0}, "C 2p": {"electrons_per_atom": 2.2, "centre_eV": -6.38, "lower_mark_eV": -9.2, "upper_mark_eV": -3.3}, "O 2p": {"electrons_per_atom": 4.7, "centre_eV": -5.0, "lower_mark_eV": -8.7, "upper_mark_eV": -2.3}}, "shares_within_0.3_eV_of_the_valence_band_top_percent": {"Co 3d": 83, "O 2p": 7, "N 2p": 6, "C 2p": 2, "the rest": 2}, "shares_within_0.3_eV_of_the_conduction_band_bottom_percent": {"Co 3d": 77, "O 2p": 10, "C 2p": 9, "H 1s": 1, "the rest": 2}, "shares_of_the_highest_filled_state_percent": {"Co 3d": 85, "O 2p": 7, "N 2p": 4, "C 2p": 2, "the rest": 1}, "shares_of_the_lowest_empty_state_percent": {"Co 3d": 95, "C 2p": 2, "O 2p": 2, "H 1s": 1, "the rest": 1}}, "structure": {"cell": {"a": 5.409, "b": 5.468, "c": 5.745, "alpha": 105.33, "beta": 94.31, "gamma": 101.52}, "sites": [["N", "2i", 0.3023, 0.1369, 0.2997], ["H", "2i", 0.2245, 0.8592, 0.4902], ["H", "2i", 0.2514, 0.2725, 0.4353], ["H", "2i", 0.4218, 0.7884, 0.2599], ["H", "2i", 0.4575, 0.2323, 0.2418], ["Co", "1a", 0, 0, 0], ["C", "2i", 0.0974, 0.493, 0.9083], ["C", "2i", 0.3817, 0.9427, 0.4061], ["O", "2i", 0.1632, 0.6895, 0.8332], ["O", "2i", 0.1752, 0.2869, 0.847]], "relaxed_in": "r²SCAN+rVV10", "starting_structure": "a measured one from the Crystallography Open Database"}, "ground_state": {"method": "r²SCAN+rVV10", "program": "our DFT code", "energy_above_hull_meV_per_atom": 104, "magnetic_order": "antiferromagnetic"}, "notes_on_the_results": {"notes": ["What a shell has below the lowest energy that is counted, as in the 2s bands of N, O and F, is left out, so its count can be short. That limit may run through a band here, so the marks and centres of H 1s may depend on it.", "The remaining notes are on the crystal's structure and ground state.", "The crystal's relaxation began in space group C2/m with 19 atoms in the primitive cell, and didn't keep that symmetry."]}, "run_times": {"this_property": ["Our DFT code, r²SCAN+rVV10 single point with density of states (38 atoms, 60 k-points, 630-point k-mesh for the density of states, spin-polarised): 2.8 min on 16 vCPUs (AMD EPYC)."]}}